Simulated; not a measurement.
{"formula": "BaSrAg5Al5", "space_group": "Amm2", "property": "orbital make-up of the electronic states", "method": {"name": "r²SCAN, with Löwdin's projections of the states", "program": "our DFT code", "known_error": "In our tests on 61 crystals, our DFT code and VASP agreed within 0.05 eV on a centre and 1 point on a share nine times in ten, but another choice of orbitals often changes a share by 10 to 60% of itself, and typically moves a centre by 0.1 eV, or by 0.3 for an early metal's d and 0.7 for a metal's p."}, "notes": ["Our DFT code projects the states on free atoms' orbitals, made orthogonal by Löwdin's method, and our own script averages over energy, so counts and shares are approximate.", "A shell's centre is the mean energy of the middle 80% of its filled states, over all its element's atoms, and its marks are the means around their 10% and 90% points. Its count includes its share of the bonds, so a formally empty shell has one too.", "Energies are from the Fermi level, and states are counted down to −12 eV, or −17 for Ba 5p and Al 3p. A shell may have gaps between its marks, so its centre is a mean and needn't be a level. Weight in a distant band can pull a mark far out, and the centre too.", "Densities of states are of both spins, and are converged to about 5%, except beside narrow peaks and in dips. Those at the Fermi level are averaged over about 0.1 eV, so beside a steep edge they take in its tail.", "The rest of the states lies in shells that aren't named, such as most elements' outer s, or in no orbital, as between the atoms. Most metals' empty p shells aren't projected on, so their neighbours' counts and shares take in part of that weight.", "The empty d shells of Ba and Sr are projected on for the shares, and not for the counts.", "The d shells of Ba and Sr are wide enough to take in part of the neighbours' states, so their weight at the Fermi level can be too high.", "These states are calculated without spin–orbit coupling, which would split Ba 5p."], "structure": {"cell": {"a": 5.473, "b": 10.877, "c": 8.758}, "sites": [["Ba", "2a", 0, 0, 0], ["Sr", "2b", 0.5, 0, 0.358], ["Ag", "2a", 0, 0, 0.6036], ["Ag", "4d", 0, 0.1922, 0.3797], ["Ag", "4e", 0.5, 0.1955, 0.9286], ["Al", "2b", 0.5, 0, 0.7447], ["Al", "8f", 0.2501, 0.2076, 0.6554]], "relaxed_in": "r²SCAN", "starting_structure": "a calculated one, made by putting other elements into a structure from the Materials Project or the Crystallography Open Database and relaxing it with the learned potential PET-OMat"}, "values": {"filled_shells": {"Ba 5p": {"electrons_per_atom": 6.0, "centre_eV": -13.86, "lower_mark_eV": -13.9, "upper_mark_eV": -13.4}, "Ag 4d": {"electrons_per_atom": 9.8, "centre_eV": -5.45, "lower_mark_eV": -6.3, "upper_mark_eV": -4.5}, "Al 3p": {"electrons_per_atom": 2.7, "centre_eV": -3.05, "lower_mark_eV": -7.0, "upper_mark_eV": -0.5}}, "states_at_the_fermi_level_per_eV_per_atom": 0.35, "mean_states_per_eV_per_atom_in_ranges_from_the_fermi_level": {"−1.5 to 0 eV": 0.38, "−0.3 to 0 eV": 0.35, "0 to 0.3 eV": 0.34, "0 to 1.5 eV": 0.31}, "shares_at_the_fermi_level_percent": {"Al 3p": 43, "Ba 5d": 15, "Sr 4d": 14, "Ag 4d": 5, "the rest": 24}, "states_at_the_fermi_level_per_eV_per_atom_of_its_element": {"Ba 5d": 0.62, "Sr 4d": 0.57, "Ag 4d": 0.046, "Al 3p": 0.36}}, "ground_state": {"method": "r²SCAN", "program": "our DFT code", "energy_above_hull_meV_per_atom": 6, "magnetic_order": "none"}, "notes_on_the_results": {"notes": ["Within 1.5 eV of the Fermi level the density of states, per eV and atom and averaged over about 0.1 eV, is highest (0.47) at −1.05 eV. It stays above half of that from −2.33 to +0.42 eV, which reaches beyond those 1.5 eV. Within 1.5 eV of the Fermi level it is lowest (0.22) at +0.65 eV."]}, "run_times": {"this_property": ["Our DFT code, r²SCAN single point with density of states, 2 runs (12 atoms, 175 k-points, 1,200-point k-mesh for the density of states): 53 to 58 s each on 16 vCPUs (AMD EPYC).", "Of these, the runs added for the analysis of the shells (methods run: r²SCAN) used 15 vCPU-minutes.", "Of these, the runs added for the analysis of the Fermi level (methods run: r²SCAN) used 14 vCPU-minutes.", "A calculation may also rest on runs that weren't added for it."]}}